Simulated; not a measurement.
{"formula": "Rb2Pb2BiSb", "space_group": "P3m1", "property": "Mössbauer parameters", "of": {"nucleus": "121Sb"}, "method": {"name": "r²SCAN+rVV10", "program": "dft", "known_error": "In our tests its isomer shifts missed 16 measured ones by 0.5 mm/s on average, and its quadrupole couplings missed 83 measured ones of various elements, three of them Sb's, by 10% in the median."}, "notes": ["The parameters are for atoms at rest. Velocities are for the γ ray of 37.13 keV. The coupling is eQVzz, for the ground level's tabulated quadrupole moment Q of −543 mb (Stone, IAEA, INDC(NDS)-0833, 2021).", "The isomer shift is against InSb, from the density at the nucleus by a straight line that is fitted to the measured shifts of 16 sites. In our tests that line put InSb itself at +0.47 mm/s, and not at zero. How well it ranks similar crystals hasn't been tested.", "Spin–orbit coupling is left out, which can move the gradients at and beside Pb, Bi and Sb. In our tests it moved some heavy elements' by next to nothing, and Bi's in Bi₂Se₃ by over half.", "The remaining notes are on the crystal's structure and ground state.", "Without spin–orbit coupling, the gap in r²SCAN+rVV10 of a compound of Pb, Bi or Po can be far wider than the real one, as it is in PbTe and Bi₂Te₃.", "With spin–orbit coupling a gap in r²SCAN+rVV10 is usually too narrow, so it needn't be nearer the real one than the gap without."], "values": {"sites": {"Sb": {"isomer_shift_mm_per_s": -0.47, "quadrupole_coupling_mm_per_s": 6.63, "Vzz_1e21_V_per_m2": -15.1, "asymmetry": 0, "Vzz_axis": "along c"}}}, "structure": {"cell": {"a": 4.618, "c": 13.178}, "sites": [["Rb", "1a", 0, 0, 0], ["Rb", "1b", "1/3", "2/3", 0.4944], ["Pb", "1c", "2/3", "1/3", 0.2913], ["Pb", "1c", "2/3", "1/3", 0.7956], ["Bi", "1a", 0, 0, 0.6821], ["Sb", "1b", "1/3", "2/3", 0.1841]], "relaxed_in": "r²SCAN+rVV10", "starting_structure": "a calculated one from the Open Quantum Materials Database"}, "ground_state": {"method": "r²SCAN+rVV10", "program": "dft", "energy_above_hull_meV_per_atom": 16, "magnetic_order": "none"}, "notes_on_the_results": {"notes": ["By Löwdin's projections, Sb's valence shell holds 1.69 s and 3.70 p electrons, of which the p orbital along the axis of Vzz holds 1.40 electrons, and the two across it 1.15 each on average. These counts move charge from anions to cations, so they compare only between sites with like neighbours, and to about 0.03 electron. In our tests such counts followed large changes of a gradient, but not always those of about 10%. In a few test crystals an s electron was worth about −19 mm/s of shift, and a p electron +1."]}, "run_times": {"this_property": ["r²SCAN+rVV10 single point with electric field gradients (6 atoms, 192 k-points): 29 s on 4 vCPUs (Intel Xeon).", "r²SCAN+rVV10 single point (6 atoms, 192 k-points): 31 s on 4 vCPUs (Intel Xeon).", "Together these used 4.0 vCPU-minutes."]}}